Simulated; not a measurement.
{"material": "CuAu(101) on TaN-ended Ta₂N(10−11) (ε-Fe₂N structure)", "family": "metal films on conducting carbides and nitrides", "design": {"metal": "CuAu(101)", "substrate": "Ta2N(10-11):TaN"}, "interface": "CuAu(101) on TaN-ended Ta₂N(10−11) (ε-Fe₂N structure)", "metal_structure": "L1₀", "model": "A clean film on a clean face, at 0 K. It is strained to a common cell with at least six of its atoms to a layer, and never to a smaller one or a multiple of that, even where the two lattices match, so it usually meets the face at many different sites. The work of adhesion is the work to part them, or twice the metal's surface energy if that is less. The contact angle follows from it by the Young–Dupré equation.", "method": "r²SCAN+rVV10 with PAW at 450 eV, in the DFT code. The learned potential PET-MAD searched for the face's reconstruction and the film's placing, and DFT relaxed the lowest that it found, with the ceramic's lower half held and the film's outer layers rigid. There is no dipole correction. Each material's crystal and surface energy, and an insulator's band edges, were calculated once beforehand, and aren't among this design's timed runs.", "check_against_measurements": {"summary": "The work of adhesion was compared with published wetting, mostly read at second hand (Samsonov 1980, Xiao 1996, Nicholas 1998, Frage 2002, and others). Nearly all is of liquid drops, whose works were divided by 0.78, the median ratio of the liquids' measured tensions to the calculated surface energies. Only six pairs on these crystals were scored, too few for a verdict. Changes between Ag, Cu, Co and Ni on TiN were 0.89 J/m² off, against 1.68 for predicting none. The one change of substrate was 2.7 J/m² off, against a single doubtful angle for Co on ZrN, so the least change is supported only for a change of metal. On TiN and TiC, Ag, Cu, Co and Sn came out 0.5 to 1.2 J/m² too high. Pairs that reacted in the laboratory or were disputed were left out, though some are allowed here, such as Co on TiC. The angle was not scored, and the height is unchecked. Those six are all on the rock salt structure. Two that were found later, Cu on Mo₂C and Ag on Ti₂SnC, were missed by 0.1 and 0.2 J/m². The second was calculated to wet fully, so its value is just twice silver's surface energy. The other structures are unchecked, as are films of Sb, Bi and compounds.", "properties": {"work of adhesion": {"bar": "missed, with an error in a change of 1.30 J/m² where at most 0.45 was allowed, on 4 independent changes where 8 were needed", "least_change_taken_as_resolved": "1.5 J/m²"}}}, "warnings": ["This face's ending names its highest atoms, or an ionic crystal's highest cation, which needn't make up its whole outer plane.", "The film is perfectly ordered, and none of its elements is let gather at a face. Its contact angle is only formal."], "work_of_adhesion_J_per_m2": 2.46, "work_to_part_J_per_m2": 2.46, "work_to_part_before_sides_relax_J_per_m2": 2.94, "work_to_part_by_PET_MAD_J_per_m2": 1.96, "given_back_as_sides_relax_J_per_m2": {"film": 0.2, "ceramic": 0.29}, "contact_angle_degrees": 42, "metal_surface_energy_J_per_m2": 1.41, "ceramic_surface_energy_mean_of_both_faces_J_per_m2": 3.28, "first_layer_above_highest_ceramic_atom_angstrom": 1.97, "first_layer_to_nearest_ceramic_atom": {"Au–Ta": {"least_angstrom": 2.61, "mean_angstrom": 2.84, "film_atoms": 8, "film_atoms_near_the_least": 5, "near_means_within_angstrom": 0.35}, "Au–N": {"least_angstrom": 2.33, "mean_angstrom": 3.07, "film_atoms": 8, "film_atoms_near_the_least": 1, "near_means_within_angstrom": 0.35}, "Cu–Ta": {"least_angstrom": 2.52, "mean_angstrom": 2.75, "film_atoms": 8, "film_atoms_near_the_least": 7, "near_means_within_angstrom": 0.35}, "Cu–N": {"least_angstrom": 2.11, "mean_angstrom": 2.89, "film_atoms": 8, "film_atoms_near_the_least": 2, "near_means_within_angstrom": 0.35}}, "in_the_top_angstrom_of_a_cell_of_the_bare_face": "2 N and 2 Ta", "area_angstrom2": 106.4, "film_principal_strains": [0.0603, -0.0284], "angle_as_laid_between_film_shortest_in_plane_bond_and_face_shortest_repeat_degrees": 0.0, "k_mesh": [5, 2, 1], "crystals": ["Ta₂N is indexed in P-31m, with a = 5.279 Å, c = 4.921 Å, as DFT relaxed it. It started from the Materials Project's entry mp-1079438, which PET-MAD relaxed first.", "CuAu is indexed in P4/mmm, with a = 2.845 Å, c = 3.533 Å, as DFT relaxed it. It started from the Crystallography Open Database's entry 9004223, which PET-MAD relaxed first."], "structure_relaxed_by_PET_MAD": {"cell_angstrom": [[1.931, 4.913, 0.0], [-17.789, 9.826, 0.0], [0.0, 0.0, 28.803]], "elements": ["Ta", "Ta", "Ta", "Ta", "Ta", "Ta", "Ta", "Ta", "Ta", "N", "N", "N", "Ta", "Ta", "Ta", "N", "N", "N", "Ta", "Ta", "Ta", "N", "N", "N", "Ta", "Ta", "Ta", "Ta", "Ta", "Ta", "Ta", "Ta", "Ta", "Ta", "Ta", "Ta", "N", "N", "N", "Ta", "Ta", "Ta", "N", "N", "N", "Ta", "Ta", "Ta", "N", "N", "N", "Ta", "Ta", "Ta", "Ta", "Ta", "Ta", "Ta", "Ta", "Ta", "Ta", "Ta", "Ta", "N", "N", "N", "Ta", "Ta", "Ta", "N", "N", "N", "Ta", "Ta", "Ta", "N", "N", "N", "Ta", "Ta", "Ta", "Cu", "Cu", "Cu", "Cu", "Cu", "Cu", "Cu", "Cu", "Au", "Au", "Au", "Au", "Au", "Au", "Au", "Au", "Cu", "Cu", "Cu", "Cu", "Cu", "Cu", "Cu", "Cu", "Au", "Au", "Au", "Au", "Au", "Au", "Au", "Au", "Cu", "Cu", "Cu", "Cu", "Cu", "Cu", "Cu", "Cu", "Au", "Au", "Au", "Au", "Au", "Au", "Au", "Au", "Cu", "Cu", "Cu", "Cu", "Cu", "Cu", "Cu", "Cu", "Au", "Au", "Au", "Au", "Au", "Au", "Au", "Au"], "positions_angstrom": [[-0.209, 1.63, 5.5], [-5.495, 6.543, 5.5], [-10.781, 11.456, 5.5], [-2.83, 2.124, 5.998], [-8.116, 7.037, 5.998], [-13.402, 11.95, 5.998], [-5.138, 3.947, 6.497], [-10.424, 8.86, 6.497], [-15.71, 13.774, 6.497], [-3.08, 4.065, 6.634], [-8.366, 8.978, 6.634], [-15.582, 8.978, 6.634], [-0.985, 4.128, 6.986], [-6.271, 9.041, 6.986], [-13.488, 9.041, 6.986], [0.511, 2.659, 7.172], [-4.775, 7.572, 7.172], [-11.991, 7.572, 7.172], [-3.323, 6.01, 7.468], [-10.539, 6.01, 7.468], [-15.825, 10.923, 7.468], [-1.179, 6.126, 7.834], [-8.396, 6.126, 7.834], [-13.682, 11.039, 7.834], [-0.962, 1.324, 8.128], [-6.248, 6.237, 8.128], [-11.534, 11.15, 8.128], [-3.303, 3.172, 8.697], [-8.588, 8.086, 8.697], [-13.874, 12.999, 8.697], [0.963, 3.393, 9.16], [-4.323, 8.306, 9.16], [-11.539, 8.306, 9.16], [-1.378, 5.267, 9.782], [-8.595, 5.267, 9.782], [-13.881, 10.18, 9.782], [0.76, 5.374, 10.05], [-6.457, 5.374, 10.05], [-11.743, 10.287, 10.05], [-4.319, 5.492, 10.325], [-9.596, 10.392, 10.325], [-16.81, 10.388, 10.343], [-2.823, 3.972, 10.625], [-8.112, 8.888, 10.645], [-15.328, 8.882, 10.663], [-1.369, 2.416, 10.97], [-6.666, 7.338, 10.966], [-11.952, 12.244, 10.967], [0.767, 2.484, 11.201], [-4.535, 7.43, 11.191], [-11.738, 7.401, 11.175], [-4.331, 2.675, 11.412], [-9.601, 7.577, 11.443], [-14.886, 12.471, 11.466], [0.615, 4.451, 11.976], [-6.636, 4.487, 12.0], [-11.908, 9.359, 11.965], [-2.426, 4.799, 12.56], [-7.693, 9.688, 12.613], [-14.926, 9.654, 12.65], [0.606, 1.622, 13.27], [-4.698, 6.572, 13.224], [-9.97, 11.432, 13.208], [-2.539, 6.727, 13.398], [-9.747, 6.719, 13.424], [-15.034, 11.615, 13.467], [-2.349, 1.759, 13.672], [-7.631, 6.71, 13.755], [-12.917, 11.555, 13.715], [1.09, 5.154, 13.919], [-6.126, 5.2, 13.939], [-11.408, 10.063, 13.871], [-4.624, 3.743, 14.172], [-9.916, 8.621, 14.27], [-15.182, 13.537, 14.287], [-2.545, 3.735, 14.36], [-7.8, 8.71, 14.488], [-14.969, 8.556, 14.512], [-0.518, 3.924, 14.602], [-5.755, 8.851, 14.676], [-12.918, 8.772, 14.648], [1.155, 6.602, 16.221], [-13.306, 17.209, 16.75], [-2.665, 10.13, 16.668], [0.533, 10.914, 16.539], [-5.458, 9.67, 17.03], [-9.163, 13.726, 16.7], [-6.469, 14.072, 16.554], [-10.776, 18.011, 16.628], [-0.599, 8.509, 16.787], [2.456, 8.978, 16.996], [-4.493, 12.038, 16.786], [-1.699, 12.573, 16.53], [-7.339, 11.551, 16.584], [-11.324, 15.444, 16.707], [-8.307, 16.262, 16.275], [-14.584, 14.958, 16.672], [0.86, 8.758, 18.985], [-13.772, 19.148, 19.0], [-2.994, 12.476, 18.927], [-2.016, 8.121, 18.892], [-5.996, 11.67, 18.927], [-9.753, 15.488, 18.827], [-7.061, 16.03, 18.733], [-12.882, 14.85, 18.842], [1.96, 11.173, 18.848], [-14.855, 16.708, 18.925], [-3.898, 9.972, 19.004], [-1.027, 10.622, 18.784], [-5.128, 14.168, 18.934], [-10.867, 13.069, 18.741], [-7.915, 13.527, 18.913], [-11.812, 17.254, 18.942], [1.525, 6.323, 21.087], [-13.316, 16.763, 21.087], [-2.44, 10.008, 21.087], [0.508, 10.622, 21.087], [-3.457, 14.307, 21.087], [-9.352, 13.078, 21.087], [-6.404, 13.692, 21.087], [-10.369, 17.377, 21.087], [-0.458, 8.165, 21.087], [2.49, 8.779, 21.087], [-4.422, 11.85, 21.087], [-1.474, 12.464, 21.087], [-7.37, 11.236, 21.087], [-11.334, 14.921, 21.087], [-8.386, 15.535, 21.087], [-12.351, 19.22, 21.087], [1.125, 8.014, 23.303], [-13.716, 18.455, 23.303], [-2.84, 11.699, 23.303], [0.108, 12.313, 23.303], [-5.788, 11.085, 23.303], [-9.752, 14.77, 23.303], [-6.804, 15.384, 23.303], [-12.7, 14.156, 23.303], [2.09, 10.471, 23.303], [-14.682, 15.998, 23.303], [-3.805, 9.242, 23.303], [-0.858, 9.856, 23.303], [-4.822, 13.541, 23.303], [-8.787, 17.226, 23.303], [-7.77, 12.927, 23.303], [-11.734, 16.612, 23.303]]}, "structure_relaxed_by_DFT": {"cell_angstrom": [[1.931, 4.913, 0.0], [-17.789, 9.826, 0.0], [0.0, 0.0, 28.803]], "elements": ["Ta", "Ta", "Ta", "Ta", "Ta", "Ta", "Ta", "Ta", "Ta", "N", "N", "N", "Ta", "Ta", "Ta", "N", "N", "N", "Ta", "Ta", "Ta", "N", "N", "N", "Ta", "Ta", "Ta", "Ta", "Ta", "Ta", "Ta", "Ta", "Ta", "Ta", "Ta", "Ta", "N", "N", "N", "Ta", "Ta", "Ta", "N", "N", "N", "Ta", "Ta", "Ta", "N", "N", "N", "Ta", "Ta", "Ta", "Ta", "Ta", "Ta", "Ta", "Ta", "Ta", "Ta", "Ta", "Ta", "N", "N", "N", "Ta", "Ta", "Ta", "N", "N", "N", "Ta", "Ta", "Ta", "N", "N", "N", "Ta", "Ta", "Ta", "Cu", "Cu", "Cu", "Cu", "Cu", "Cu", "Cu", "Cu", "Au", "Au", "Au", "Au", "Au", "Au", "Au", "Au", "Cu", "Cu", "Cu", "Cu", "Cu", "Cu", "Cu", "Cu", "Au", "Au", "Au", "Au", "Au", "Au", "Au", "Au", "Cu", "Cu", "Cu", "Cu", "Cu", "Cu", "Cu", "Cu", "Au", "Au", "Au", "Au", "Au", "Au", "Au", "Au", "Cu", "Cu", "Cu", "Cu", "Cu", "Cu", "Cu", "Cu", "Au", "Au", "Au", "Au", "Au", "Au", "Au", "Au"], "positions_angstrom": [[-0.209, 1.63, 5.5], [-5.495, 6.543, 5.5], [-10.781, 11.456, 5.5], [-2.83, 2.124, 5.998], [-8.116, 7.037, 5.998], [-13.402, 11.95, 5.998], [-5.138, 3.947, 6.497], [-10.424, 8.86, 6.497], [-15.71, 13.774, 6.497], [-3.08, 4.065, 6.634], [-8.366, 8.978, 6.634], [-15.582, 8.978, 6.634], [-0.985, 4.128, 6.986], [-6.271, 9.041, 6.986], [-13.488, 9.041, 6.986], [0.511, 2.659, 7.172], [-4.775, 7.572, 7.172], [-11.991, 7.572, 7.172], [-3.323, 6.01, 7.468], [-10.539, 6.01, 7.468], [-15.825, 10.923, 7.468], [-1.179, 6.126, 7.834], [-8.396, 6.126, 7.834], [-13.682, 11.039, 7.834], [-0.962, 1.324, 8.128], [-6.248, 6.237, 8.128], [-11.534, 11.15, 8.128], [-3.303, 3.172, 8.697], [-8.588, 8.086, 8.697], [-13.874, 12.999, 8.697], [0.963, 3.393, 9.16], [-4.323, 8.306, 9.16], [-11.539, 8.306, 9.16], [-1.378, 5.267, 9.782], [-8.595, 5.267, 9.782], [-13.881, 10.18, 9.782], [0.76, 5.374, 10.05], [-6.457, 5.374, 10.05], [-11.743, 10.287, 10.05], [-4.317, 5.49, 10.302], [-9.593, 10.391, 10.3], [-16.808, 10.386, 10.321], [-2.834, 3.955, 10.6], [-8.123, 8.868, 10.619], [-15.34, 8.859, 10.634], [-1.372, 2.413, 10.958], [-6.667, 7.336, 10.956], [-11.951, 12.241, 10.954], [0.755, 2.478, 11.183], [-4.538, 7.423, 11.173], [-11.747, 7.394, 11.165], [-4.331, 2.658, 11.396], [-9.604, 7.558, 11.426], [-14.891, 12.456, 11.437], [0.593, 4.439, 11.954], [-6.653, 4.479, 11.971], [-11.921, 9.351, 11.941], [-2.452, 4.774, 12.537], [-7.731, 9.662, 12.591], [-14.964, 9.627, 12.623], [0.589, 1.602, 13.232], [-4.706, 6.572, 13.191], [-9.987, 11.422, 13.176], [-2.561, 6.708, 13.361], [-9.781, 6.696, 13.39], [-15.066, 11.594, 13.411], [-2.369, 1.779, 13.636], [-7.656, 6.718, 13.711], [-12.941, 11.567, 13.661], [1.064, 5.153, 13.876], [-6.136, 5.208, 13.912], [-11.427, 10.062, 13.84], [-4.643, 3.745, 14.116], [-9.956, 8.605, 14.218], [-15.216, 13.534, 14.23], [-2.564, 3.728, 14.355], [-7.844, 8.694, 14.468], [-14.997, 8.531, 14.499], [-0.541, 3.925, 14.543], [-5.786, 8.843, 14.605], [-12.96, 8.792, 14.569], [1.15, 6.693, 16.261], [-13.308, 17.299, 16.717], [-2.74, 10.144, 16.565], [0.556, 10.952, 16.446], [-5.486, 9.697, 16.953], [-9.192, 13.771, 16.627], [-6.48, 14.088, 16.456], [-10.811, 18.07, 16.562], [-0.675, 8.574, 16.685], [2.452, 9.038, 16.915], [-4.529, 12.072, 16.729], [-1.732, 12.564, 16.455], [-7.357, 11.575, 16.508], [-11.343, 15.499, 16.612], [-8.289, 16.286, 16.212], [-14.581, 15.049, 16.542], [0.824, 8.787, 18.859], [-13.756, 19.188, 18.883], [-3.014, 12.542, 18.844], [-2.03, 8.182, 18.811], [-6.026, 11.669, 18.829], [-9.72, 15.536, 18.687], [-7.087, 16.06, 18.667], [-12.947, 14.875, 18.727], [1.929, 11.196, 18.772], [-14.881, 16.754, 18.822], [-3.903, 10.021, 18.895], [-1.049, 10.679, 18.662], [-5.158, 14.171, 18.825], [-10.893, 13.135, 18.652], [-7.925, 13.535, 18.816], [-11.817, 17.249, 18.862], [1.521, 6.285, 20.962], [-13.32, 16.726, 20.962], [-2.443, 9.97, 20.962], [0.504, 10.584, 20.962], [-3.46, 14.269, 20.962], [-9.355, 13.041, 20.962], [-6.408, 13.655, 20.962], [-10.372, 17.34, 20.962], [-0.461, 8.128, 20.962], [2.487, 8.742, 20.962], [-4.425, 11.812, 20.962], [-1.478, 12.427, 20.962], [-7.373, 11.198, 20.962], [-11.337, 14.883, 20.962], [-8.39, 15.497, 20.962], [-12.354, 19.182, 20.962], [1.121, 7.977, 23.178], [-13.72, 18.417, 23.178], [-2.843, 11.662, 23.178], [0.104, 12.276, 23.178], [-5.791, 11.047, 23.178], [-9.755, 14.732, 23.178], [-6.808, 15.346, 23.178], [-12.703, 14.118, 23.178], [2.087, 10.433, 23.178], [-14.685, 15.96, 23.178], [-3.809, 9.205, 23.178], [-0.861, 9.819, 23.178], [-4.825, 13.504, 23.178], [-8.79, 17.189, 23.178], [-7.773, 12.89, 23.178], [-11.738, 16.575, 23.178]]}, "run_times": ["search of a film's placings with PET-MAD (145 atoms): 152 s on 16 vCPUs (AMD EPYC).", "r²SCAN+rVV10 relaxation of a slab, 5 runs (64 to 145 atoms): 185 to 1,893 s each on 16 vCPUs (AMD EPYC, Intel Xeon)."]}